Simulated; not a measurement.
{"formula": "Si", "space_group": "Fd-3m", "property": "the gap, split-off energies, and Rashba and valley splittings of an insulator", "method": {"name": "a study of the band edges with spin–orbit coupling, starting from the crystal as relaxed in r²SCAN", "program": "dft", "settings": {"functional": "r2SCAN"}, "run_in": "r²SCAN with spin–orbit coupling", "as_run": ["The DFT code calculated the crystal again in r²SCAN with spin–orbit coupling, self-consistently and with no atom moved."], "in_general": "The DFT code finds the band edges self-consistently with spin–orbit coupling, on the ground state's structure. A Rashba or other linear coefficient is half the slope at which the spins' branches part, from where time reversal joins them. In r²SCAN, split-off energies lie typically 5% under the measurements in Carrier and Wei (arXiv:cond-mat/0403409). One giant Rashba splitting matches Sakano's photoemission (arXiv:1205.3005). The gaps are too narrow. The DFT code gives the levels and spins. Our own scripts take their differences and slopes, and take the crystal field out of a split-off energy by Hopfield's model."}, "notes": ["The DFT code calculated the crystal again in r²SCAN with spin–orbit coupling, self-consistently and with no atom moved.", "The crystal has an inversion, which with time reversal keeps every level twofold, so no band's spins are split."], "values": {"band_gap_with_spin–orbit_coupling_in_r²SCAN_in_eV": 0.75, "split-off_energy_of_the_valence_edge_in_r²SCAN_in_eV": 0.046, "spin_splitting_at_the_valence_edge_in_r²SCAN_in_meV": 0, "linear_coefficient_of_the_valence_edge's_spin_splitting_in_r²SCAN_in_eV_Å": 0, "share_of_Rashba's_pattern_in_the_valence_edge's_spins_in_r²SCAN_in_%": 0, "share_of_the_valence_edge's_spins_on_one_axis_in_r²SCAN_in_%": null, "overall_share_of_the_valence_edge's_spins_on_one_axis_in_r²SCAN_in_%": null, "split-off_energy_of_the_conduction_edge_in_r²SCAN_in_eV": null, "spin_splitting_at_the_conduction_edge_in_r²SCAN_in_meV": 0, "linear_coefficient_of_the_conduction_edge's_spin_splitting_in_r²SCAN_in_eV_Å": 0, "share_of_Rashba's_pattern_in_the_conduction_edge's_spins_in_r²SCAN_in_%": 0, "share_of_the_conduction_edge's_spins_on_one_axis_in_r²SCAN_in_%": null, "overall_share_of_the_conduction_edge's_spins_on_one_axis_in_r²SCAN_in_%": null, "valley_splitting_of_the_valence_edge_in_r²SCAN_in_meV": 0}, "structure": {"origin_choice": 2, "cell": {"a": 5.444}, "sites": [["Si", "8a", 0.125, 0.125, 0.125]], "relaxed_in": "r²SCAN", "starting_structure": "a measured one from the Crystallography Open Database"}, "notes_on_the_results": {"notes": ["Band gap with the coupling: 0.75 eV, indirect, from Γ to a point near k = (0.84, 0, 0), against 0.77 eV without it. Here k is in the reciprocal axes of the conventional cell.", "Without the coupling, the valence edge at Γ is a threefold level. With it, the edge there is fourfold, counting spins, and a twofold level lies 46 meV lower, which is the split-off energy.", "Without the coupling, the conduction edge isn't a threefold level that lies clear of the other bands, so it gets no split-off energy."]}, "run_times": {"this_calculation": ["r²SCAN+SOC single point with band energies (2 atoms, 7×7×7 k-mesh, with a search for the band edges over many further k-points): 3 s on 4 vCPUs (Intel Xeon)."]}}